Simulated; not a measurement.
{"formula": "NiNpMoO6", "space_group": "P-31c", "property": "band gap", "method": {"name": "HSE06, without phonons or spin–orbit coupling", "program": "dft", "known_error": "We have no test on such magnets, and in our tests on four magnetic dioxides of actinides HSE06 missed the measured gap by 0.3 eV on average."}, "notes": ["The least direct gap is taken within one spin.", "HSE06's band edges were sought on its k-mesh, at points where the ground state's bands lie at or near their edges, and where its own levels pointed to a narrower gap. So a place that symmetry doesn't fix is usually taken from those bands, and is only rough.", "Spin–orbit coupling, which is left out, splits a partly filled f shell, and may change this gap markedly.", "An atomic sphere holds only a third to three quarters of a 4d or 5d ion's spin.", "Coordinates of k are in the reciprocal axes of the conventional cell.", "The remaining notes are on the crystal's structure and ground state.", "A partly filled 5f shell has several states in r²SCAN, and a calculation can end in one that is up to 0.1 eV per atom above the lowest, with another gap and another ranking of the magnetic orders.", "The ground state's moments on neptunium are the spins alone, without the orbital moments that spin–orbit coupling brings. The real moments on neptunium, and their order, may be quite different, or they may vanish.", "r²SCAN puts the filled 5f levels of neptunium too high and the empty ones too low, so the real gap may be much wider than r²SCAN's, as it was by 1.5 to 2 eV in our tests of three dioxides.", "r²SCAN+U can choose the wrong magnetic order, or give one to a crystal that really has none."], "caution": "Some of these results are doubtful; see the notes after them.", "values": {"band_gap_eV": 1.03, "gap_type": "indirect", "valence_top_at": "M", "conduction_bottom_at": "near k = (0.33, 0.33, 0.41)", "least_direct_gap_eV": 1.18, "least_direct_gap_at": "near k = (0.42, 0.16, 0.11)", "band_gap_with_spin_orbit_eV": null, "sizes_of_the_largest_moments_within_atomic_spheres_μB": {"Ni": 1.67, "Np": 1.37, "Mo": 1.0, "O": 0.11}}, "structure": {"cell": {"a": 5.14, "c": 9.142}, "sites": [["Ni", "2c", "1/3", "2/3", 0.25], ["Np", "2d", "2/3", "1/3", 0.25], ["Mo", "2b", 0, 0, 0], ["O", "12i", -0.003, 0.3224, 0.6271]], "relaxed_in": "r²SCAN+U (U = 2.4 eV on Ni and 2.7 eV on Mo)", "starting_structure": "a calculated one from the Alexandria database"}, "ground_state": {"method": "r²SCAN+U", "program": "dft", "energy_above_hull_meV_per_atom": 125, "band_gap_eV": 0.77, "band_gap_with_spin_orbit_eV": 0.76, "magnetic_order": "ferrimagnetic"}, "notes_on_the_results": {"notes": ["Both edges belong to the majority spin.", "HSE06 can hold up moments and open a false gap in a compound of a 4d or 5d metal that is really a metal, as many ruthenates and molybdates are.", "HSE06 with spin–orbit coupling isn't set up here for magnets. The change that the coupling makes in r²SCAN+U would leave a gap of 1.02 eV, but what it does to this partly filled shell there needn't hold in HSE06."]}, "run_times": {"this_property": ["HSE06 single point with band energies, 2 runs (18 atoms, 48 k-points, bands at 4 k-points, spin-polarised): 97 s to 3.0 min each on 16 vCPUs.", "PBEsol+U single point, 2 runs (18 atoms, 18 k-points, spin-polarised): 18 to 21 s each on 4 vCPUs (Intel Xeon).", "PBEsol+U search for the lowest filling of the orbitals (18 atoms, 18 k-points, spin-polarised, light settings): 1.8 min on 4 vCPUs (Intel Xeon).", "Together these used 83 vCPU-minutes."]}}